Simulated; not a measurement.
{"formula": "CsIr2As2", "space_group": "I4/mmm", "property": "orbital make-up of the electronic states", "method": {"name": "r²SCAN, with Löwdin's projections of the states", "program": "our DFT code", "known_error": "In our tests on 61 crystals, our DFT code and VASP agreed within 0.05 eV on a centre and 1 point on a share nine times in ten, but another choice of orbitals often changes a share by 10 to 60% of itself, and typically moves a centre by 0.1 eV, or by 0.3 for an early metal's d and 0.7 for a metal's p."}, "notes": ["Our DFT code projects the states on free atoms' orbitals, made orthogonal by Löwdin's method, and our own script averages over energy, so counts and shares are approximate.", "A shell's centre is the mean energy of the middle 80% of its filled states, over all its element's atoms, and its marks are the means around their 10% and 90% points. Its count includes its share of the bonds, so a formally empty shell has one too.", "Energies are from the Fermi level, and states are counted down to −12 eV, or −17 for Cs 5p, As 4s and As 4p. A shell may have gaps between its marks, so its centre is a mean and needn't be a level. Weight in a distant band can pull a mark far out, and the centre too.", "Densities of states are of both spins, and are converged to about 5%, except beside narrow peaks and in dips. Those at the Fermi level are averaged over about 0.1 eV, so beside a steep edge they take in its tail.", "The empty d shell of Cs isn't projected on, though those of Ca, Sr and Ba are. So the other atoms' figures take in part of that weight, and can read up to about a fifth higher than they would beside one of those three.", "The rest of the states lies in shells that aren't named, such as most elements' outer s, or in no orbital, as between the atoms. Most metals' empty p shells aren't projected on, so their neighbours' counts and shares take in part of that weight.", "These states are calculated without spin–orbit coupling, which would split Cs 5p and Ir 5d."], "structure": {"cell": {"a": 4.034, "c": 14.808}, "sites": [["Cs", "2a", 0, 0, 0], ["Ir", "4d", 0, 0.5, 0.25], ["As", "4e", 0, 0, 0.343]], "relaxed_in": "r²SCAN", "starting_structure": "a calculated one from the Materials Project"}, "values": {"filled_shells": {"Cs 5p": {"electrons_per_atom": 5.9, "centre_eV": -10.23, "lower_mark_eV": -10.7, "upper_mark_eV": -9.6}, "Ir 5d": {"electrons_per_atom": 7.9, "centre_eV": -3.67, "lower_mark_eV": -6.1, "upper_mark_eV": -1.7}, "As 4s": {"electrons_per_atom": 1.7, "centre_eV": -12.17, "lower_mark_eV": -13.4, "upper_mark_eV": -5.2}, "As 4p": {"electrons_per_atom": 3.6, "centre_eV": -4.7, "lower_mark_eV": -7.1, "upper_mark_eV": -1.7}}, "states_at_the_fermi_level_per_eV_per_atom": 0.25, "mean_states_per_eV_per_atom_in_ranges_from_the_fermi_level": {"−1.5 to 0 eV": 0.22, "−0.3 to 0 eV": 0.22, "0 to 0.3 eV": 0.29, "0 to 1.5 eV": 0.61}, "shares_at_the_fermi_level_percent": {"As 4p": 42, "Ir 5d": 40, "As 4s": 1, "the rest": 17}, "states_at_the_fermi_level_per_eV_per_atom_of_its_element": {"Ir 5d": 0.25, "As 4s": 0.007, "As 4p": 0.26}}, "ground_state": {"method": "r²SCAN", "program": "our DFT code", "energy_above_hull_meV_per_atom": 0, "magnetic_order": "none"}, "notes_on_the_results": {"notes": ["Within 1.5 eV of the Fermi level the density of states, per eV and atom and averaged over about 0.1 eV, is highest (0.99) at +1.05 eV. Within 1.5 eV of the Fermi level it is lowest (0.17) at −0.50 eV."]}, "run_times": {"this_property": ["Our DFT code, r²SCAN single point with density of states (5 atoms, 9×9×9 k-mesh, 17×17×17 k-mesh for the density of states): 21 s on 16 vCPUs (Intel Xeon)."]}}